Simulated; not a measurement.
{"formula": "AlAs", "space_group": "F-43m", "property": "the electronic and static permittivities, Born charges and optical vibrations at Γ", "method": {"name": "the dielectric response, starting from the crystal as relaxed in r²SCAN0", "program": "our DFT code", "run_in": "r²SCAN0", "by_quantity": ["birefringence: r²SCAN0, of the electrons alone, at long wavelengths; in size", "refractive index: r²SCAN0, of the electrons alone, at long wavelengths"], "in_general": "Perturbation theory gives the electronic permittivity and, except in most magnets, the Born charges. Where it can't take the ground state's functional, another stands in. Harmonic vibrations give the ions' part. Against measurements, r²SCAN's electronic permittivity was typically 5% off (HSE06's 2%), at worst 31% high or 66% low, and the top frequency 3%. Across 120 crystals, r²SCAN's static permittivity was typically 4% off below 20, and 21% above. Our DFT code gives the electrons' response and force constants. A repeat uses VASP. Our own scripts take slopes where runs give only forces or Berry phases, impose symmetry and sum rules, find the modes, and apply Gonze and Lee's formulas.", "caveats": ["Our DFT code calculated the response to a field and the vibrations at Γ by perturbation theory in r²SCAN0, for the relaxed crystal. The field's k-mesh was a little too coarse. So the response is corrected by two thirds of the change that r²SCAN shows from that mesh to a converged one, since HSE06's electronic permittivity changed by about that share in our tests."]}, "structure": {"cell": {"a": 5.657}, "sites": [["Al", "4a", 0, 0, 0], ["As", "4c", 0.25, 0.25, 0.25]], "relaxed_in": "r²SCAN0", "starting_structure": "a measured one from the Crystallography Open Database"}, "values": {"electronic_permittivity": 7.57, "static_permittivity": 9.5, "refractive_index": 2.751, "birefringence": 0, "lowest_optical_vibration_at_Γ_in_cm⁻¹": 367, "highest_vibration_at_Γ_without_the_longitudinal_shift_in_cm⁻¹": 367, "highest_vibration_at_Γ_with_the_longitudinal_shift_in_cm⁻¹": 412}, "notes_on_the_results": {"notes": ["Our DFT code calculated the response to a field and the vibrations at Γ by perturbation theory in r²SCAN0, for the relaxed crystal. The field's k-mesh was a little too coarse. So the response is corrected by two thirds of the change that r²SCAN shows from that mesh to a converged one, since HSE06's electronic permittivity changed by about that share in our tests. Uncorrected, its mean is 7.44.", "Electronic permittivity ε∞, with the ions held: 7.57. Well below the gap and above the vibrations, the mean gives a refractive index of 2.751.", "Born charges in e, as means over directions: Al +2.19, As −2.19.", "Static permittivity, with the ions free and the cell held: 9.52. The ions' part comes from the vibration at 367 cm⁻¹, whose kinetic energy is 74% Al and 26% As.", "Optical vibrations at Γ, without the longitudinal shift, in cm⁻¹: 367* (×3). Those marked * are infrared-active. With the field that a long polar wave brings, the highest frequency in any direction is 412 cm⁻¹."]}, "run_times": {"this_calculation": ["Our DFT code, r²SCAN0 DFPT Γ-point phonons with their ground state (2 atoms, 7×7×7 k-mesh): 36 s on 16 vCPUs (Intel Xeon).", "Our DFT code, r²SCAN0 single point (2 atoms, 5×5×5 k-mesh): 3 s on 16 vCPUs (Intel Xeon).", "Our DFT code, r²SCAN0 DFPT permittivity and Born charges with their ground state, 2 runs (2 atoms): 17 s (5×5×5 k-mesh) and 20 s (7×7×7 k-mesh) on 16 vCPUs (Intel Xeon).", "Our DFT code, r²SCAN DFPT permittivity and Born charges with their ground state, 2 runs (2 atoms, 7×7×7 k-mesh): 5 s and 13 s (8×8×8 k-mesh for the field's response in a reduced basis) on 4 vCPUs (Intel Xeon).", "Together these used 21 vCPU-minutes."]}}